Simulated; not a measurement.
{"formula": "GeSe", "space_group": "Pnma", "property": "a dopant's or impurity's charge states, levels and formation energy", "of": {"defect": "Al on Ge's site"}, "series": ["Guests on Ge's site in GeSe (Pnma)", "Al on Ge's site in different crystals"], "results": {"r²SCAN+rVV10": {"method": {"name": "r²SCAN+rVV10 supercell at one k-point, searched from several starting structures in PBEsol, corrected for its size, and set against HSE06's band edges, with the energies of the states that are stable or nearly so from a larger supercell of 96 atoms at four k-points", "program": "VASP 6.6.1 for the supercells and the alignment of the band edges, and our DFT code for the host's permittivities, gap in HSE06 and competing phases, with our own scripts for the search, the relaxations and the size correction", "known_error": "As it's run here, 23 levels of single acceptors were 0.20 eV from measured ones on average, or 48% of their mean depth, and mostly too deep. It gave no value for 1 more, which may be the harder ones. The tests of the method as it's run here weren't blind: the calculation, and our rules for which values count, were refined after results on those cases had been seen, though nothing was fitted to them. With earlier builds and no larger supercell, a blind test missed our pass mark on 15 acceptors, whose depths were 0.20 eV from measured ones on average (75% of the mean depth), and mostly too large. Formation energies were checked only for 8 interstitial 3d metals in Si, and were 0.43 eV (16%) from measured ones on average, and mostly too low.", "formation_energies": "They are VASP's, all shifted by under 0.01 eV, which is our DFT code's difference from it on single points at a charge of 0, each with its own elements. That is because VASP's PAW files here are lighter."}, "values": {"host_band_gap_in_HSE06_eV": 1.36, "stable_charges": [1, 0, -1], "transition_levels": [{"charges": "+1/0", "above_valence_band_eV": 0.5, "below_conduction_band_eV": 0.86}, {"charges": "0/-1", "above_valence_band_eV": 0.75, "below_conduction_band_eV": 0.61}], "formation_energy_with_fermi_level_at_valence_band_top_eV": {"+1": 1.06, "0": 1.56, "-1": 2.31}, "formation_energy_with_fermi_level_in_mid_gap_eV": 1.56, "growth_for_these_energies": {"favours_the_defect": "most", "chemical_potentials_from_elements_at_0_K_eV": {"Al": -1.81, "Ge": 0.0}, "in_equilibrium_with": ["the phases into which the crystal would decompose, in its place", "elemental Ge", "solid GeSe₂ from the Materials Project", "solid Al₂Se₃ from the Materials Project"]}, "unpaired_electrons": {"+1": 0, "0": 1, "-1": 0}, "capture_of_a_carrier": {"check_of_the_relaxation_energy": {"method": "r²SCAN+rVV10 in VASP, on its own structures, corrected for each cell's size", "in_the_first_supercell_at_one_k_point_eV": 0.43, "in_96_atoms_with_four_k_points_eV": 0.52, "doubt": "With the atoms held in the first supercell, that method's carrier may be mixed with its band, so that value isn't settled."}, "charge_before": -1, "captures": "hole", "zero_phonon_line_eV": 0.75, "relaxation_energy_eV": null, "mean_phonon_energy_meV": null, "huang_rhys_factor": null, "classical_barrier_to_nonradiative_capture_eV": null, "emission_peak_if_radiative_eV": null, "emission_width_at_300_K_eV": null}}, "bader_charges": {"method": "Bader's partition of r²SCAN+rVV10's density in our DFT code, on VASP's structures and spins, in units of e. They are usually much smaller than formal charges.", "by_the_cell's_charge": {"+1": {"guest": 2.11, "atom_that_it_replaces": 0.69, "nearest_neighbours": [{"element": "Se", "count": 4, "mean_charge": -0.93, "in_the_perfect_crystal": -0.69}]}, "0": {"guest": 1.61, "atom_that_it_replaces": 0.69, "nearest_neighbours": [{"element": "Se", "count": 3, "mean_charge": -0.97, "in_the_perfect_crystal": -0.69}]}, "−1": {"guest": 1.64, "atom_that_it_replaces": 0.69, "nearest_neighbours": [{"element": "Ge", "count": 1, "mean_charge": 0.25, "in_the_perfect_crystal": 0.69}, {"element": "Se", "count": 3, "mean_charge": -0.96, "in_the_perfect_crystal": -0.69}]}}}, "second_code": {"method": "Our DFT code repeated the stable states in r²SCAN+rVV10 as single points on VASP's structures and spins, with its own PAW files and its own energies of the elements. It then searched each for a lower electronic state, with the spin free and the atoms held. The structures, the band edges, any change in a larger supercell and any hydrogen-like estimate are taken from the first calculation, so those aren't checked.", "levels_above_valence_band": {"(+1/0)": {"VASP_eV": 0.5, "dft_eV": 0.5, "difference_as_percent_of_the_gap": -0.2}, "(0/−1)": {"VASP_eV": 0.75, "dft_eV": 0.78, "difference_as_percent_of_the_gap": 2.2}}, "formation_energy_from_the_elements_in_mid_gap": {"VASP_eV": -0.25, "dft_eV": -0.25, "difference_as_percent": -1.2}, "search_by_charge": {"+1": "It found no state more than 0.05 eV lower.", "0": "It found no state more than 0.05 eV lower.", "−1": "It found no state more than 0.05 eV lower."}}, "g0w0": {"method": "Our DFT code ran G₀W₀ from r²SCAN, without spin–orbit coupling, on the host's own cell, with a k-mesh of 4×3×2, and on the defect's closed shells, with the supercell's 48 sites and one k-point. A closed shell's quasiparticle gives the level with the atoms held, and our own code corrects that for the cell's size, taking its charge as a point. VASP's energy of the relaxation that follows is added where an electron leaves, and subtracted where one arrives. A level that takes several electrons at once is the mean of its steps. These levels weren't converged in the cell's size or checked against measurements, and a d or f level can depend strongly on the functional from which G₀W₀ starts.", "host's_gap_eV": 1.49, "levels": {"(+1/0)": {"r²SCAN+rVV10's_level_as_percent_of_HSE06's_gap": 37, "G₀W₀'s_level_above_its_valence_band_eV": 0.65, "as_percent_of_its_gap": 44, "steps": [{"from_charge": 1, "to_charge": 0, "G₀W₀'s_level_with_the_atoms_held_eV": 1.12, "r²SCAN+rVV10's_relaxation_energy_eV": 0.46, "change_in_a_larger_supercell_eV": -0.01}]}, "(0/−1)": {"r²SCAN+rVV10's_level_as_percent_of_HSE06's_gap": 55, "G₀W₀'s_level_above_its_valence_band_eV": 0.78, "as_percent_of_its_gap": 52, "steps": [{"from_charge": -1, "to_charge": 0, "G₀W₀'s_level_with_the_atoms_held_eV": 0.29, "r²SCAN+rVV10's_relaxation_energy_eV": 0.42, "change_in_a_larger_supercell_eV": 0.07, "doubt": "With the atoms held in the first supercell, the carrier may be mixed with its band, so this relaxation energy isn't settled, and the level is less sure."}]}}}}, "HSE06": {"method": {"name": "HSE06 supercell at one k-point, with the atoms relaxed from where r²SCAN+rVV10 left them after a search in PBEsol, and corrected for its size, with r²SCAN+rVV10's changes of energy in a larger supercell of 96 atoms at four k-points", "program": "Our DFT code, after the semilocal runs in VASP 6.6.1, with our own scripts for the search, the relaxations and the size correction", "known_error": "As it's run here, 22 levels of single acceptors were 0.12 eV from measured ones on average, or 29% of their mean depth. It gave no value for 2 more, which may be the harder ones. The tests of the method as it's run here weren't blind: the calculation, and our rules for which values count, were refined after results on those cases had been seen, though nothing was fitted to them."}, "values": {"host_band_gap_eV": 1.37, "stable_charges": [1, 0, -1], "transition_levels": [{"charges": "+1/0", "above_valence_band_eV": 0.62, "below_conduction_band_eV": 0.75}, {"charges": "0/-1", "above_valence_band_eV": 0.75, "below_conduction_band_eV": 0.61}], "capture_of_a_carrier": {"check_of_the_relaxation_energy": {"method": "r²SCAN+rVV10 in VASP, on its own structures, corrected for each cell's size", "in_the_first_supercell_at_one_k_point_eV": 0.43, "in_96_atoms_with_four_k_points_eV": 0.52, "doubt": "With the atoms held in the first supercell, that method's carrier may be mixed with its band, so that value isn't settled."}, "charge_before": -1, "captures": "hole", "zero_phonon_line_eV": 0.75, "relaxation_energy_eV": 0.44, "mean_phonon_energy_meV": null, "huang_rhys_factor": null, "classical_barrier_to_nonradiative_capture_eV": 0.05, "emission_peak_if_radiative_eV": null, "emission_width_at_300_K_eV": null}}}, "DD-RSH-CAM": {"method": {"name": "DD-RSH-CAM supercell at one k-point, with the atoms relaxed from where r²SCAN+rVV10 left them after a search in PBEsol, and corrected for its size, with r²SCAN+rVV10's changes of energy in a larger supercell of 96 atoms at four k-points", "program": "Our DFT code, after the semilocal runs in VASP 6.6.1, with our own scripts for the search, the relaxations and the size correction", "known_error": "As it's run here, 20 levels of single acceptors were 0.53 eV from measured ones on average, or 122% of their mean depth, and mostly too deep. We count that as a miss. It gave no value for 4 more, which may be the harder ones. The tests of the method as it's run here weren't blind: the calculation, and our rules for which values count, were refined after results on those cases had been seen, though nothing was fitted to them."}, "values": {"host_band_gap_eV": 1.31, "stable_charges": [1, 0, -1], "transition_levels": [{"charges": "+1/0", "above_valence_band_eV": 0.61, "below_conduction_band_eV": 0.69}, {"charges": "0/-1", "above_valence_band_eV": 0.73, "below_conduction_band_eV": 0.58}], "capture_of_a_carrier": {"check_of_the_relaxation_energy": {"method": "r²SCAN+rVV10 in VASP, on its own structures, corrected for each cell's size", "in_the_first_supercell_at_one_k_point_eV": 0.43, "in_96_atoms_with_four_k_points_eV": 0.52, "doubt": "With the atoms held in the first supercell, that method's carrier may be mixed with its band, so that value isn't settled."}, "charge_before": -1, "captures": "hole", "zero_phonon_line_eV": 0.73, "relaxation_energy_eV": null, "mean_phonon_energy_meV": null, "huang_rhys_factor": null, "classical_barrier_to_nonradiative_capture_eV": null, "emission_peak_if_radiative_eV": null, "emission_width_at_300_K_eV": null}}}}, "formation_energy_from_the_elements_in_mid_gap": {"about": "The guest comes from its element at 0 K, and any atom that it replaces returns to its own, so no compound limits their chemical potentials. The Fermi level is in the middle of HSE06's gap, and each method has its own lowest charge there. The elements have r²SCAN's structures and magnetic orders in each method, but for weak moments and moves worth under 0.05 eV, and any change that r²SCAN found in a larger supercell is added in each. Unless it's noted otherwise, the r²SCAN and rev-vdW-DF2 values are VASP's, shifted by our DFT code's difference from it on single points in r²SCAN. The HSE06 value comes from the same code and supercells as its levels, with no dispersion forces. The rev-vdW-DF2 value comes from single points in VASP on r²SCAN's structures and spins, at each charge within 0.5 eV of the lowest in r²SCAN. HSE06's and rev-vdW-DF2's formation energies haven't been checked against measurements. The charge in mid-gap is 0 in r²SCAN+rVV10, 0 in HSE06, −1 in rev-vdW-DF2.", "r²SCAN+rVV10": {"program": "VASP, shifted towards our DFT code", "charge": 0, "energy_eV": -0.25}, "HSE06": {"program": "our DFT code", "charge": 0, "energy_eV": -0.24, "by_charge_with_fermi_level_at_valence_band_top_eV": {"+1": -0.86, "0": -0.24, "−1": 0.51}}, "rev-vdW-DF2": {"program": "VASP, shifted towards our DFT code", "charge": -1, "energy_eV": -0.12}, "agreement": {"on_the_sign": "they agree", "spread_eV": 0.13, "spread_as_percent_of_the_mean_size": 64}}, "explaining_quantities": {"about": "These are for the first supercell, and the charges that came out stable, except those whose energy is only an estimate. Each functional relaxes from the last one's structure, and stops once it's predicted to gain under 8 meV more (16 in r²SCAN, after its first step), so distances may be a few hundredths of an Å off its own minimum, or still the last one's. One k-point can split bonds that should be equal, by as much as 6% for a soft centre in a narrow gap, and so a splitting of that size doesn't show a real distortion. A guest's move off its site may be false too. Orbitals are Kohn–Sham ones at the supercell's one k-point, which misses the band edges, and count from that functional's own valence-band top with no correction for the cell's charge, so they aren't transition levels. The nearest atoms needn't all be bonded.", "host_band_edges_on_r²SCAN+rVV10's_structure_with_the_mean_potentials_aligned": {"r²SCAN+rVV10": {"valence_band_top_eV": 0.0, "conduction_band_bottom_eV": 1.02}, "HSE06": {"valence_band_top_eV": -0.15, "conduction_band_bottom_eV": 1.21}}, "host_static_permittivity_in_r²SCAN_principal_values": [16.9, 17.6, 22.3], "r²SCAN+rVV10": {"moments_and_shares": "within VASP's atomic spheres", "nearest_atoms_of_the_replaced_atom_Å": {"Se": [2.54, 2.55, 2.56]}, "by_charge": {"+1": {"nearest_atoms_Å": {"Se": [2.41, 2.43, 2.8]}, "guest_off_its_site_Å": 0.6, "largest_move_of_a_host_atom_Å": 0.48, "the_cell's_moment_μB": 0, "highest_filled_orbital": {"eV": -0.2, "percent_on_the_guest": 0}, "lowest_empty_orbital": {"eV": 0.91, "percent_on_the_guest": 15}}, "0": {"nearest_atoms_Å": {"Se": [2.46]}, "guest_off_its_site_Å": 0.18, "largest_move_of_a_host_atom_Å": 0.08, "the_cell's_moment_μB": 1, "moment_on_the_guest_μB": 0.17, "highest_filled_orbital": {"eV": 0.24, "percent_on_the_guest": 21}, "lowest_empty_orbital": {"eV": 1.19, "percent_on_the_guest": 13}}, "-1": {"nearest_atoms_Å": {"Se": [2.51, 2.52], "Ge": [2.66]}, "guest_off_its_site_Å": 0.2, "largest_move_of_a_host_atom_Å": 0.97, "the_cell's_moment_μB": 0, "highest_filled_orbital": {"eV": 0.07, "percent_on_the_guest": 7}, "lowest_empty_orbital": {"eV": 1.32, "percent_on_the_guest": 0}}}}, "HSE06": {"moments_and_shares": "Hirshfeld's and Voronoi's, in our DFT code", "nearest_atoms_of_the_replaced_atom_Å": {"Se": [2.53, 2.55, 2.56]}, "by_charge": {"+1": {"nearest_atoms_Å": {"Se": [2.41, 2.43, 2.79]}, "guest_off_its_site_Å": 0.62, "largest_move_of_a_host_atom_Å": 0.51, "the_cell's_moment_μB": 0, "highest_filled_orbital": {"eV": -0.21, "percent_on_the_guest": 0}, "lowest_empty_orbital": {"eV": 1.28, "percent_on_the_guest": 21}}, "0": {"nearest_atoms_Å": {"Se": [2.46, 2.46]}, "guest_off_its_site_Å": 0.16, "largest_move_of_a_host_atom_Å": 0.09, "the_cell's_moment_μB": 1, "moment_on_the_guest_μB": 0.4, "highest_filled_orbital": {"eV": 0.28, "percent_on_the_guest": 31}, "lowest_empty_orbital": {"eV": 1.41, "percent_on_the_guest": 26}}, "-1": {"nearest_atoms_Å": {"Se": [2.53], "Ge": [2.65]}, "guest_off_its_site_Å": 0.17, "largest_move_of_a_host_atom_Å": 0.98, "the_cell's_moment_μB": 0, "highest_filled_orbital": {"eV": 0.07, "percent_on_the_guest": 12}, "lowest_empty_orbital": {"eV": 1.68, "percent_on_the_guest": 1}}}}, "DD-RSH-CAM": {"moments_and_shares": "Hirshfeld's and Voronoi's, in our DFT code", "nearest_atoms_of_the_replaced_atom_Å": {"Se": [2.54, 2.55, 2.56]}, "by_charge": {"+1": {"nearest_atoms_Å": {"Se": [2.41, 2.43, 2.78]}, "guest_off_its_site_Å": 0.62, "largest_move_of_a_host_atom_Å": 0.51, "the_cell's_moment_μB": 0, "highest_filled_orbital": {"eV": -0.18, "percent_on_the_guest": 0}, "lowest_empty_orbital": {"eV": 1.24, "percent_on_the_guest": 21}}, "0": {"nearest_atoms_Å": {"Se": [2.46, 2.46]}, "guest_off_its_site_Å": 0.17, "largest_move_of_a_host_atom_Å": 0.08, "the_cell's_moment_μB": 1, "moment_on_the_guest_μB": 0.38, "highest_filled_orbital": {"eV": 0.3, "percent_on_the_guest": 30}, "lowest_empty_orbital": {"eV": 1.35, "percent_on_the_guest": 26}}, "-1": {"nearest_atoms_Å": {"Se": [2.53], "Ge": [2.67]}, "guest_off_its_site_Å": 0.19, "largest_move_of_a_host_atom_Å": 0.97, "the_cell's_moment_μB": 0, "highest_filled_orbital": {"eV": 0.09, "percent_on_the_guest": 13}, "lowest_empty_orbital": {"eV": 1.63, "percent_on_the_guest": 1}}}}}, "structure": {"host": {"relaxed_in": "r²SCAN+rVV10", "relaxed_by": "our DFT code", "cell": {"a": 10.967, "b": 3.797, "c": 4.549}, "sites": [["Ge", "4c", 0.1245, 0.25, 0.1161], ["Se", "4c", 0.3517, 0.25, 0.9891]], "starting_structure": "a measured one from the Crystallography Open Database"}, "defect_in_r²SCAN+rVV10": {"supercell_vectors_Å": [[0.0, -3.797, -9.098], [0.0, -11.391, 0.0], [-10.967, 0.0, -4.549]], "the_16_nearest_atoms_from_the_guest_by_charge_Å": {"+1": [["Se", 2.29, 0.17, -0.54], ["Se", -0.36, -1.75, 1.62], ["Se", -0.36, 1.89, 1.49], ["Se", -0.28, -1.52, -2.34], ["Se", -0.27, 2.01, -2.59], ["Ge", 2.29, -1.78, -2.17], ["Ge", 2.08, -1.72, 2.55], ["Ge", -0.54, -3.74, 0.02], ["Ge", 2.08, 2.0, 2.44], ["Ge", 2.31, 2.14, -2.2], ["Ge", -3.36, -1.85, -0.79], ["Ge", -3.32, 1.95, -0.82], ["Ge", -0.52, 3.94, -0.04], ["Se", -3.62, 0.07, 1.92], ["Se", 1.96, -3.64, -0.43], ["Ge", -0.72, 0.16, -4.25]], "0": [["Se", 2.33, 0.01, -0.71], ["Se", 0.13, 1.9, 1.54], ["Se", 0.12, -1.91, 1.54], ["Se", 0.18, -1.89, -2.93], ["Ge", -2.79, 1.79, -1.12], ["Se", 0.16, 1.9, -2.94], ["Ge", -2.8, -1.95, -1.11], ["Se", -3.18, -0.09, 1.75], ["Ge", -0.15, 3.81, -0.14], ["Ge", -0.16, -3.83, -0.13], ["Ge", 2.61, -1.88, 2.19], ["Ge", 2.61, 1.92, 2.19], ["Ge", 2.68, -1.89, -2.38], ["Ge", 2.66, 1.94, -2.36], ["Se", -3.15, -0.08, -2.81], ["Se", 2.26, 0.02, 3.86]], "-1": [["Se", 0.39, 1.92, 1.53], ["Se", 2.4, 0.04, -0.73], ["Se", 0.44, -1.91, 1.58], ["Ge", -1.65, -1.62, -1.31], ["Ge", -2.35, 1.82, -1.27], ["Se", -2.86, -0.08, 1.8], ["Se", 0.4, -1.86, -3.07], ["Se", 0.48, 1.93, -3.11], ["Ge", 0.01, -3.82, -0.06], ["Ge", 0.06, 3.84, -0.11], ["Se", -2.69, -0.01, -2.94], ["Ge", 2.9, 1.91, 2.12], ["Ge", 2.94, -1.83, 2.15], ["Ge", 2.88, -1.84, -2.35], ["Ge", 2.93, 1.93, -2.38], ["Ge", 0.04, -0.02, 4.39]]}}}, "notes": {"on all the methods": ["Charges from +1 to −1 were calculated, in a supercell of 48 atoms whose images lie 9.9 Å apart. There, at one mean-value k-point, away from Γ, VASP relaxed 45 defect structures with PBEsol, and then, with r²SCAN+rVV10, the best at each charge that the defect held. A relaxation stops, often at its first step in the second functional, once it is predicted to gain under 4 meV more in the first or 8 meV in the second (16 after its first step), and that gain is counted. One that runs out of steps may have up to 50 meV left. The size correction (after Kumagai and Oba) uses a static permittivity of 17 to 22 by axis. Of the structures in PBEsol, 28 began from random distortions, at charges of +1, 0 and −1. Where PBEsol left other forms near the best there, the lowest few were relaxed in r²SCAN+rVV10 too. Last, three in PBEsol began from the best structure of a nearby charge. That stage, with its finds carried to nearby charges, lowered the first supercell's own state by 0.07 eV at −1. Since the first supercell's size can decide between close structures, seven more of them, at charges of +1, 0 and −1, were relaxed in r²SCAN+rVV10 in a larger one too. No clearly lower state came of that.", "Only the nearest neighbours are listed, so longer bonds may be left out.", "Every value leaves out spin–orbit coupling, which in r²SCAN+rVV10 narrows the host's gap by 0.02 eV (2%).", "The host was relaxed with its symmetry kept. On a coarser k-mesh that both codes took, VASP's gap with the supercell's PAW files differs from our DFT code's in HSE06 by −0.004 eV (−0.3%), and in DD-RSH-CAM by +0.037 eV (+2.8%).", "DD-RSH-CAM's share of exact exchange comes from the electronic permittivity in r²SCAN, and wasn't made self-consistent. Fitted to the screening in the random-phase approximation on r²SCAN's bands, its inverse range is 1.23 Å⁻¹.", "The search can still miss a lower structure. In 91 settled defects of a random sample, twelve further random starting structures at each charge that they held lowered the least energy at some Fermi level by over 0.1 eV in 11, in r²SCAN's first supercell. The median of those falls was 0.4 eV (17% of the gap), and the largest 1.9 eV. Counting unstable charges too, 27 of 424 states fell by over 0.1 eV. This record's values include no such further random structures.", "At a charge of −1, the stage with random starts replaced the search's earlier state, for a gain of under 0.5 eV. That earlier state may not have gone on to any larger supercell or hybrid, where it could be the lower. ", "To scale any error here, 0.1 eV is 7.4% of this crystal's gap in HSE06. The tests and other runs of ours that the methods' notes cite mostly used earlier builds of the programs."], "on r²SCAN+rVV10": ["Aligned by the mean electrostatic potential, HSE06's valence-band top lies 0.15 eV below r²SCAN+rVV10's, and its conduction-band bottom 0.19 eV above r²SCAN+rVV10's, whose gap is 1.02 eV with the supercell's settings. Unless it is said below, a deep level stays put while those edges move, so its depth changes by that edge's shift.", "With r²SCAN+rVV10, VASP also relaxed the states that are stable or nearly so in a larger supercell, of 96 atoms whose images lie 14.2 Å apart, and corrected them likewise. That changed their energies by +0.06 eV at +1, +0.05 eV at 0 and +0.12 eV at −1. In that cell they and the perfect crystal were last relaxed with four k-points in place of one, which by itself changed their energies by up to 0.03 eV. The results include those changes, while the structures and the relaxation that follows a capture are the first cell's. Any other charge takes the change of the nearest one that was repeated. Counting from the valence-band top, the first cell alone gave (+1/0) at 0.51 eV; (0/−1) at 0.68 eV.", "These energies put the crystal 12 meV per atom above its competing phases of other formulas, which is within the functional's error, so it is taken as level with them, which narrows the chemical potentials' range or fixes them.", "At a charge of −1 the defect can capture a hole from the valence-band top, which frees 0.75 eV. The atoms then move, by 11.3 amu^½ Å in mass-weighted distance. Any error in HSE06's gap passes into these energies. With the atoms held, the captured hole's level lies near its band as the supercell's own run has that, which needn't be at the edge from which these energies count. So it may be mixed with that band's states, which would weaken the forces, and the relaxation energy, the phonons' energy, the Huang–Rhys factor, the barrier and any emission aren't settled. In our tests of an earlier version of this method in GaN, emission peaks were 0.15 to 0.9 eV too low, or 4 to 26% of its gap.", "The chemical potentials rest on energies at 0 K in r²SCAN+rVV10, by our DFT code, of the elements, the host and any competing phases, each relaxed within its symmetry and searched for lower magnetic states in small cells. Those phases were picked from lists of known and predicted crystals by earlier calculations and learned potentials' estimates, so one may have been missed. Unmeasured cells that seem to be only the host with a little of the guest weren't counted."], "on HSE06": ["Our DFT code then relaxed the perfect cell and three of the defect's structures in HSE06, on the same lattice but without dispersion forces. The perfect cell's atoms moved by up to 0.02 Å, which gained 0.01 eV, and the defect's structures were given the same moves beforehand. The valence-band top and the gap of 1.37 eV are HSE06's by our DFT code for the crystal's own cell, whose atoms were relaxed likewise, but on a k-mesh and with its symmetry kept. That widened the gap by 0.01 eV.", "At each structure's end our DFT code searched for a lower electronic state, with the net spin free. The atoms were held in that search, so it can miss a state that is lower only once they have moved. For the states that count it found none more than 0.03 eV lower.", "With r²SCAN+rVV10, VASP also relaxed the states that are stable or nearly so in a larger supercell, of 96 atoms whose images lie 14.2 Å apart, and corrected them likewise. That changed their energies by +0.06 eV at +1, +0.05 eV at 0 and +0.12 eV at −1. In that cell they and the perfect crystal were last relaxed with four k-points in place of one, which by itself changed their energies by up to 0.03 eV. HSE06 wasn't run in that cell, and its energies at those charges are given the same changes. Any other charge takes the change of the nearest one that was repeated.", "As the Fermi level rises through the gap, the defect's charge goes from +1 to 0, then −1. (+1/0) lies 0.62 eV above the valence-band top and 0.75 eV below the conduction-band bottom. (0/−1) lies 0.75 eV above the valence-band top and 0.61 eV below the conduction-band bottom.", "Counting from the valence-band top, the study from r²SCAN+rVV10's energies, in HSE06's gap of 1.36 eV on r²SCAN's structure, has (+1/0) at 0.50 eV; (0/−1) at 0.75 eV.", "At a charge of 0, with one unpaired electron and 40% of the atoms' spin on one Al, it has 3 Se at 2.46 Å, where Ge had 3 Se at 2.55 Å.", "The defect's own relaxation in HSE06 gained 0.03 eV at +1, 0.02 eV at 0 and 0.03 eV at −1.", "At a charge of −1 the defect can capture a hole from the valence-band top, which frees 0.75 eV. The atoms then move, by 11.0 amu^½ Å in mass-weighted distance, and give 0.44 eV to phonons, so the emission peaks at 0.31 eV. Of that relaxation, 0.03 eV is the correction for the cell's size, mostly for the ions' polarisation beyond it. The motion and its forces are only those within the cell. The two states' parabolas cross 0.05 eV up, which is the classical barrier to capture without light. Any error in HSE06's gap passes into these energies. With the atoms held, the captured hole's level lies near its band as the supercell's own run has that, which needn't be at the edge from which these energies count. So it may be mixed with that band's states, which would weaken the forces, and the phonons' energy, the Huang–Rhys factor and any emission's width aren't settled. By these energies so much of what the capture frees goes to phonons that it would hardly give light, so its peak is only for information. This hybrid's light, as it's calculated here, wasn't checked against measurement.", "The charge 0 is stable by only 0.07 eV, which is within this method's error, so it may not be stable at all."], "on DD-RSH-CAM": ["Our DFT code then relaxed the perfect cell and three of the defect's structures in DD-RSH-CAM, on the same lattice but without dispersion forces. The perfect cell's atoms moved by up to 0.02 Å, which gained 0.01 eV, and the defect's structures were given the same moves beforehand. The valence-band top and the gap of 1.31 eV are DD-RSH-CAM's by our DFT code for the crystal's own cell, whose atoms were relaxed likewise, but on a k-mesh and with its symmetry kept. That hardly changed the gap. DD-RSH-CAM's share of exact exchange falls from 100% at short range to 8% at long range, which is the inverse of the crystal's electronic permittivity, and is half way between at 0.4 Å.", "At each structure's end our DFT code searched for a lower electronic state, with the net spin free. The atoms were held in that search, so it can miss a state that is lower only once they have moved. For the states that count it found none more than 0.03 eV lower.", "With r²SCAN+rVV10, VASP also relaxed the states that are stable or nearly so in a larger supercell, of 96 atoms whose images lie 14.2 Å apart, and corrected them likewise. That changed their energies by +0.06 eV at +1, +0.05 eV at 0 and +0.12 eV at −1. In that cell they and the perfect crystal were last relaxed with four k-points in place of one, which by itself changed their energies by up to 0.03 eV. DD-RSH-CAM wasn't run in that cell, and its energies at those charges are given the same changes. Any other charge takes the change of the nearest one that was repeated.", "As the Fermi level rises through the gap, the defect's charge goes from +1 to 0, then −1. (+1/0) lies 0.61 eV above the valence-band top and 0.69 eV below the conduction-band bottom. (0/−1) lies 0.73 eV above the valence-band top and 0.58 eV below the conduction-band bottom.", "Counting from the valence-band top, the study from r²SCAN+rVV10's energies, in HSE06's gap of 1.4 eV, has (+1/0) at 0.50 eV; (0/−1) at 0.75 eV. That puts (+1/0) 0.86 eV and (0/−1) 0.61 eV below HSE06's conduction-band bottom.", "At a charge of 0, with one unpaired electron and 38% of the atoms' spin on one Al, it has 3 Se at 2.46 Å, where Ge had 3 Se at 2.56 Å.", "The defect's own relaxation in DD-RSH-CAM gained 0.02 eV at +1, 0.02 eV at 0 and 0.02 eV at −1.", "At a charge of −1 the defect can capture a hole from the valence-band top, which frees 0.73 eV. The atoms then move, by 11.1 amu^½ Å in mass-weighted distance. Any error in DD-RSH-CAM's gap passes into these energies. With the atoms held, the captured hole's level lies near its band as the supercell's own run has that, which needn't be at the edge from which these energies count. So it may be mixed with that band's states, which would weaken the forces, and the relaxation energy, the phonons' energy, the Huang–Rhys factor, the barrier and any emission aren't settled. This hybrid's light, as it's calculated here, wasn't checked against measurement.", "The charge 0 is stable by only 0.06 eV, which is within this method's error, so it may not be stable at all."]}, "run_times": ["HSE06 single point, with a search for lower states, in our DFT code, 2 runs (48 atoms): 157 to 418 s each on 8 vCPUs (AMD EPYC, Intel Xeon).", "HSE06 relaxation, with a search for lower states, in our DFT code, 4 runs (48 atoms): 175 to 515 s each on 8 vCPUs (AMD EPYC, Intel Xeon).", "HSE06 band edges of the host in our DFT code (8 atoms): 8 s on 16 vCPUs (AMD EPYC).", "HSE06 relaxation of the host's own cell in our DFT code (8 atoms): 38 s on 8 vCPUs (Intel Xeon).", "HSE06 band edges of the host in our DFT code (8 atoms): 20 s on 8 vCPUs (AMD EPYC).", "DD-RSH-CAM single point, with a search for lower states, in our DFT code, 2 runs (48 atoms): 544 to 794 s each on 8 vCPUs (Intel Xeon).", "DD-RSH-CAM relaxation, with a search for lower states, in our DFT code, 4 runs (48 atoms): 152 to 731 s each on 8 vCPUs (AMD EPYC, Intel Xeon).", "DD-RSH-CAM band edges of the host in our DFT code (8 atoms): 10 s on 16 vCPUs (AMD EPYC).", "DD-RSH-CAM relaxation of the host's own cell in our DFT code (8 atoms): 96 s on 8 vCPUs (Intel Xeon).", "DD-RSH-CAM band edges of the host in our DFT code (8 atoms): 53 s on 8 vCPUs (Intel Xeon).", "HSE06 single point of a reference in our DFT code, 2 runs (1 to 2 atoms): 11 to 16 s each on 8 vCPUs (AMD EPYC).", "r²SCAN+rVV10 single point, with a search for lower states, in our DFT code, 4 runs (48 atoms): 37 to 148 s each on 8 vCPUs (AMD EPYC, Intel Xeon).", "r²SCAN+rVV10 single point of a reference in our DFT code, 2 runs (1 to 2 atoms): 2 to 3 s each on 8 vCPUs (AMD EPYC).", "G₀W₀ of the host in our DFT code (8 atoms): 31 s on 16 vCPUs (Intel Xeon).", "G₀W₀ of a doped supercell in our DFT code, 2 runs (48 atoms): 75 s each on 16 vCPUs (Intel Xeon)."]}